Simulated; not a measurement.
{"material": "amorphous SiO₂/largely crystalline HfO₂ with an oxide layer of 75% Sn and 25% Lu", "family": "dipole layers between amorphous silica and largely crystalline hafnia", "design": {"dopant": "Lu", "codopant": "Sn", "share": 75}, "added_cations_1e14_per_cm2": {"Lu": 1.81, "Sn": 5.44}, "method": "Learned potentials made this structure. NEP89 quenched the two films, and PET-MAD relaxed them, and then, with every mass set to 25 u, melted the middle of the stack at 5000 K, held it at 3200 K for 4.5 ps, cooled it to 1400 K in 9 ps and then to 100 K, and relaxed it. r²SCAN at 500 eV (PAW, Γ point, dipole correction) then relaxed it for up to 12 steps, towards 0.12 eV/Å. Atoms tagged 0 stayed where the potentials put them, and those tagged 2 moved as one body. The undoped stacks' and crystalline oxides' values were calculated beforehand in the DFT code, with the same PAW files. A threshold shift is the vacuum step of a blank, which is the same stack with a layer of HfO₂, less this stack's.", "check_against_measurements": "This method missed its check: for six elements, differences between mean shifts were 0.32 V off, where 0.25 was allowed and predicting no change gives 0.44. That supports a large change's direction, and not its size. The other quantities are unchecked. No measured shift was compared for Lu. No measured shift was compared for Sn.", "limits": "There is no silicon channel, gate metal or fixed charge, and the layer was put at the interface by hand. The potentials have no explicit long-range electrostatics. PET-MAD's energies favour large dipoles more than r²SCAN's do, so it probably exaggerates differences between layers. The slab's free faces can set its gap. The melt's height is fixed by an assumed volume for each oxide, which the added thickness mostly repeats.", "note": "This is one small glass. Its step scatters from glass to glass by 0.6 to 1.2 V, depending on the layer, so only the mean of many is a prediction. A state's shares are as the DFT code divides it among the atoms, and another division would give other shares.", "zero_of_the_shifts": "The blank only adds HfO₂ to HfO₂, which should shift nothing, yet its vacuum step lies 0.26 ± 0.05 V from that of the stack with no layer, for an unknown cause. So the zero of these shifts is unsure by about that much, and those from the blank were mostly more negative than the measured ones. This layer's mean shift is negative from the blank and positive from the stack with no layer, so the calculation doesn't show which way it moves a threshold.", "threshold_shift_of_all_cells_V": {"mean": -0.09, "standard_error": 0.071, "cells": 122, "mean_from_the_stack_with_no_layer": 0.162}, "r2SCAN": {"vacuum_step_hafnia_less_silica_eV": -1.087, "slab_gap_eV": 2.67, "highest_filled_state_shares": {"O": 0.96, "Si": 0.0, "Hf": 0.04, "Sn": 0.01, "Lu": 0.0}, "lowest_empty_state_shares": {"O": 0.54, "Si": 0.02, "Hf": 0.04, "Sn": 0.39, "Lu": 0.0}, "threshold_shift_V": -0.457, "largest_force_left_eV_per_angstrom": 0.115, "dopants": {"Lu": {"effective_coordination_number": 4.19, "oxygen_bond_angstrom": 2.16, "share_of_its_oxygens_on_Si": 0.8, "share_of_its_oxygens_on_Hf": 0.2}, "Sn": {"effective_coordination_number": 5.07, "oxygen_bond_angstrom": 2.034, "share_of_its_oxygens_on_Si": 0.44, "share_of_its_oxygens_on_Hf": 0.56}}, "Si_O_Si_bridges": 40, "oxygens_on_one_Si": 16, "O_O_bonds": 0}, "structure_from_the_learned_potentials": {"cell_angstrom": [10.5, 10.5, 29.0], "elements": "O Si Si Si O O O Si O O O O O O O Si O O Si Si O O Si O O Si O O Si O Si O Si O Si O O O Si O O O O O Si Si O O O Si O O O O Si O O Si O O O O O Si O Si O Si Si Si O O O O O Hf O Hf O O Hf Hf Hf Hf Hf O O O Hf O O O O Hf O Hf O O O O O O O O O O O O O Hf O Hf Hf O Hf Hf O O O O Hf Hf O O O Hf O O Hf O Hf Hf Hf O O O Hf O O O O Hf O O Sn O O Sn O O Lu Sn O O O Sn O Sn O O Lu O O O O O Sn", "tags": "11101010011010101100010010001110100001111110111101101010100001010011101011112111111121212122222122121222122212212221111121112221112222112212212111111111111111111111111", "positions_angstrom": [[8.706, 2.692, 12.218], [5.492, 0.358, 11.43], [1.996, 1.934, 12.557], [6.634, 8.382, 7.369], [0.102, 3.968, 15.666], [3.826, 2.789, 8.684], [6.46, 9.45, 11.291], [9.465, 2.589, 8.137], [0.504, 2.255, 7.673], [6.727, 6.886, 10.358], [2.024, 0.414, 13.359], [0.215, 10.23, 7.63], [6.342, 1.698, 11.784], [9.564, 5.928, 5.949], [3.807, 0.976, 15.317], [0.152, 10.073, 5.995], [0.338, 3.942, 11.119], [6.917, 4.297, 11.194], [8.408, 1.641, 5.7], [4.251, 2.934, 7.144], [5.741, 6.997, 7.371], [1.95, 6.294, 15.096], [5.97, 5.375, 7.292], [7.142, 5.053, 6.228], [4.606, 0.667, 10.089], [5.689, 0.572, 5.962], [8.088, 7.968, 6.826], [10.138, 7.206, 8.26], [9.948, 2.625, 11.208], [0.142, 5.498, 13.233], [6.164, 5.357, 10.235], [8.391, 1.663, 7.335], [3.774, 5.954, 11.939], [6.766, 9.087, 8.811], [2.854, 0.858, 6.008], [1.548, 0.157, 5.335], [4.211, 0.313, 5.292], [1.816, 1.134, 9.721], [10.201, 7.738, 9.825], [4.598, 10.311, 12.647], [6.582, 7.03, 13.448], [8.591, 8.878, 15.549], [2.228, 5.658, 11.598], [4.683, 4.481, 6.845], [0.501, 6.652, 14.331], [3.372, 1.726, 9.876], [3.112, 2.265, 11.416], [9.407, 2.228, 9.726], [3.076, 2.492, 6.082], [2.313, 0.317, 15.003], [10.314, 6.388, 10.715], [6.43, 4.784, 8.727], [8.788, 8.457, 10.296], [9.149, 4.119, 7.74], [7.195, 8.426, 10.217], [2.651, 0.53, 7.618], [0.485, 1.548, 11.915], [9.586, 7.378, 6.726], [9.504, 0.503, 5.301], [8.792, 3.213, 5.301], [6.974, 1.133, 5.111], [4.604, 5.42, 10.622], [6.045, 9.573, 6.456], [7.124, 3.065, 12.231], [5.433, 1.809, 6.998], [8.686, 4.574, 6.246], [2.418, 4.085, 17.377], [8.254, 9.951, 14.367], [0.646, 5.425, 11.693], [1.196, 0.878, 8.252], [6.792, 3.597, 13.718], [10.424, 8.464, 5.829], [8.189, 2.423, 20.21], [10.396, 3.89, 18.66], [1.436, 2.566, 20.317], [6.612, 8.627, 19.572], [10.113, 1.309, 22.074], [10.286, 5.466, 20.038], [3.96, 7.548, 12.136], [6.457, 0.968, 17.184], [8.31, 10.299, 17.268], [6.631, 4.77, 20.013], [10.416, 8.924, 19.654], [3.411, 10.428, 19.177], [6.613, 5.088, 23.462], [6.827, 6.484, 18.692], [4.864, 9.04, 23.827], [9.432, 1.555, 17.636], [4.864, 7.672, 22.356], [3.215, 1.722, 18.436], [3.108, 3.837, 21.876], [6.613, 6.556, 22.068], [10.116, 3.837, 21.879], [10.112, 5.086, 23.465], [3.111, 1.308, 22.071], [6.5, 1.618, 19.197], [4.86, 3.79, 23.827], [1.365, 9.036, 23.828], [6.59, 3.688, 18.342], [10.112, 6.556, 22.072], [1.929, 5.184, 19.748], [1.365, 3.79, 23.839], [1.362, 0.979, 23.889], [8.363, 0.983, 23.888], [8.465, 8.054, 20.246], [8.359, 6.234, 23.886], [6.62, 3.835, 21.879], [4.864, 0.981, 23.881], [5.355, 10.43, 19.661], [4.863, 2.422, 22.355], [6.62, 9.085, 21.873], [10.111, 2.093, 19.532], [1.362, 7.671, 22.354], [1.362, 6.233, 23.886], [8.363, 7.673, 22.354], [5.259, 10.224, 16.104], [0.574, 8.024, 13.538], [8.971, 9.939, 12.973], [8.413, 5.257, 20.496], [0.944, 7.262, 20.293], [10.113, 10.333, 23.459], [3.084, 3.489, 19.456], [4.996, 2.641, 20.238], [4.162, 6.9, 17.473], [3.114, 6.557, 22.072], [6.615, 10.336, 23.458], [10.115, 9.086, 21.872], [6.604, 9.977, 14.414], [2.984, 6.907, 19.339], [9.691, 6.208, 18.197], [1.362, 2.424, 22.363], [8.365, 2.426, 22.361], [3.112, 10.333, 23.458], [8.368, 3.791, 23.837], [4.516, 5.124, 19.307], [6.993, 5.973, 16.039], [3.112, 5.085, 23.463], [6.616, 1.307, 22.068], [9.572, 8.838, 17.837], [4.864, 6.233, 23.889], [8.366, 9.04, 23.829], [8.449, 7.215, 16.886], [3.112, 9.085, 21.871], [1.688, 6.975, 17.636], [10.08, 2.158, 15.887], [1.403, 1.436, 15.776], [0.401, 0.283, 19.547], [5.306, 8.524, 13.207], [1.906, 9.384, 15.544], [8.726, 0.834, 15.263], [3.063, 3.25, 15.533], [5.99, 5.318, 14.288], [4.28, 5.137, 13.252], [4.857, 4.442, 15.807], [2.095, 3.029, 13.683], [2.897, 7.783, 16.177], [0.761, 8.815, 10.339], [5.544, 5.426, 17.433], [4.813, 7.76, 20.192], [4.506, 8.51, 15.087], [0.411, 9.59, 12.254], [7.846, 10.488, 19.235], [9.979, 6.542, 15.641], [2.19, 8.897, 19.224], [6.846, 8.789, 17.45], [3.958, 9.616, 17.43], [0.721, 5.251, 17.108]]}, "structure_after_r2SCAN": {"cell_angstrom": [10.5, 10.5, 29.0], "elements": "O Si Si Si O O O Si O O O O O O O Si O O Si Si O O Si O O Si O O Si O Si O Si O Si O O O Si O O O O O Si Si O O O Si O O O O Si O O Si O O O O O Si O Si O Si Si Si O O O O O Hf O Hf O O Hf Hf Hf Hf Hf O O O Hf O O O O Hf O Hf O O O O O O O O O O O O O Hf O Hf Hf O Hf Hf O O O O Hf Hf O O O Hf O O Hf O Hf Hf Hf O O O Hf O O O O Hf O O Sn O O Sn O O Lu Sn O O O Sn O Sn O O Lu O O O O O Sn", "tags": "11101010011010101100010010001110100001111110111101101010100001010011101011112111111121212122222122121222122212212221111121112221112222112212212111111111111111111111111", "positions_angstrom": [[8.71, 2.773, 12.222], [5.507, 0.412, 11.405], [1.996, 2.05, 12.524], [6.634, 8.382, 7.369], [-0.112, 4.181, 15.585], [3.826, 2.789, 8.684], [6.472, 9.495, 11.277], [9.465, 2.589, 8.137], [0.504, 2.255, 7.673], [6.779, 6.912, 10.342], [2.029, 0.542, 13.318], [0.215, 10.23, 7.63], [6.357, 1.752, 11.766], [9.564, 5.928, 5.949], [3.785, 1.103, 15.266], [0.152, 10.073, 5.995], [0.29, 4.045, 11.053], [6.928, 4.359, 11.197], [8.408, 1.641, 5.7], [4.251, 2.934, 7.144], [5.741, 6.997, 7.371], [1.985, 6.454, 14.944], [5.97, 5.375, 7.292], [7.142, 5.053, 6.228], [4.619, 0.698, 10.065], [5.689, 0.572, 5.962], [8.088, 7.968, 6.826], [10.138, 7.206, 8.26], [9.931, 2.716, 11.188], [0.139, 5.617, 13.174], [6.179, 5.4, 10.22], [8.391, 1.663, 7.335], [3.782, 6.012, 11.894], [6.766, 9.087, 8.811], [2.854, 0.858, 6.008], [1.548, 0.157, 5.335], [4.211, 0.313, 5.292], [1.824, 1.133, 9.721], [10.22, 7.817, 9.784], [4.583, 10.375, 12.597], [6.579, 7.109, 13.368], [8.604, 9.048, 15.427], [2.241, 5.695, 11.557], [4.683, 4.481, 6.845], [0.527, 6.805, 14.222], [3.373, 1.742, 9.871], [3.123, 2.334, 11.385], [9.387, 2.254, 9.728], [3.076, 2.492, 6.082], [2.286, 0.465, 14.965], [10.353, 6.503, 10.7], [6.43, 4.784, 8.727], [8.814, 8.531, 10.289], [9.149, 4.119, 7.74], [7.221, 8.461, 10.218], [2.651, 0.53, 7.618], [0.493, 1.667, 11.879], [9.586, 7.378, 6.726], [9.504, 0.503, 5.301], [8.792, 3.213, 5.301], [6.974, 1.133, 5.111], [4.618, 5.487, 10.582], [6.045, 9.573, 6.456], [7.124, 3.122, 12.224], [5.433, 1.809, 6.998], [8.686, 4.574, 6.246], [2.35, 4.202, 17.242], [8.244, 10.111, 14.247], [0.658, 5.505, 11.648], [1.196, 0.878, 8.252], [6.776, 3.653, 13.708], [10.424, 8.464, 5.829], [8.142, 2.585, 20.083], [10.331, 4.056, 18.553], [1.39, 2.72, 20.181], [6.571, 8.8, 19.435], [10.064, 1.482, 21.94], [10.234, 5.642, 19.927], [3.96, 7.608, 12.082], [6.426, 1.144, 17.06], [8.289, 10.482, 17.144], [6.595, 4.975, 19.915], [10.394, 9.084, 19.519], [3.378, 10.558, 19.056], [6.564, 5.261, 23.328], [6.763, 6.685, 18.622], [4.815, 9.213, 23.693], [9.425, 1.717, 17.506], [4.815, 7.845, 22.222], [3.197, 1.858, 18.321], [3.06, 4.011, 21.742], [6.564, 6.729, 21.934], [10.067, 4.01, 21.746], [10.063, 5.259, 23.331], [3.062, 1.481, 21.937], [6.449, 1.795, 19.069], [4.811, 3.964, 23.693], [1.316, 9.21, 23.694], [6.56, 3.887, 18.242], [10.063, 6.729, 21.938], [1.874, 5.329, 19.613], [1.316, 3.963, 23.705], [1.313, 1.152, 23.755], [8.314, 1.156, 23.754], [8.426, 8.229, 20.113], [8.31, 6.408, 23.752], [6.571, 4.008, 21.745], [4.815, 1.154, 23.747], [5.32, 10.602, 19.538], [4.814, 2.595, 22.222], [6.571, 9.258, 21.739], [10.061, 2.248, 19.413], [1.313, 7.844, 22.22], [1.313, 6.406, 23.752], [8.314, 7.846, 22.22], [5.269, 10.326, 16.026], [0.594, 8.168, 13.412], [8.982, 10.086, 12.866], [8.369, 5.433, 20.417], [0.91, 7.413, 20.176], [10.064, 10.506, 23.326], [3.036, 3.632, 19.333], [4.947, 2.812, 20.112], [4.129, 7.046, 17.362], [3.066, 6.73, 21.938], [6.566, 10.51, 23.324], [10.066, 9.259, 21.738], [6.596, 10.089, 14.316], [2.934, 7.046, 19.217], [9.649, 6.376, 18.084], [1.313, 2.597, 22.229], [8.316, 2.599, 22.227], [3.063, 10.506, 23.324], [8.319, 3.964, 23.704], [4.444, 5.281, 19.178], [6.991, 6.128, 15.959], [3.063, 5.259, 23.329], [6.568, 1.481, 21.935], [9.528, 9.004, 17.721], [4.816, 6.406, 23.755], [8.317, 9.213, 23.696], [8.47, 7.397, 16.737], [3.063, 9.258, 21.737], [1.654, 7.086, 17.508], [10.032, 2.331, 15.741], [1.354, 1.603, 15.685], [0.339, 0.443, 19.416], [5.294, 8.593, 13.151], [1.865, 9.542, 15.516], [8.682, 1.004, 15.133], [3.104, 3.371, 15.443], [6.017, 5.407, 14.23], [4.308, 5.198, 13.202], [4.864, 4.588, 15.748], [2.071, 3.176, 13.615], [2.863, 7.924, 16.071], [0.786, 8.923, 10.21], [5.528, 5.605, 17.349], [4.751, 7.942, 20.063], [4.482, 8.613, 15.003], [0.423, 9.737, 12.126], [7.796, 10.66, 19.093], [10.009, 6.733, 15.532], [2.119, 9.05, 19.088], [6.802, 8.976, 17.29], [3.944, 9.736, 17.333], [0.664, 5.362, 17.028]]}, "run_times": ["melt and quench of 2 cells with the learned potential PET-MAD, 64 runs (167 atoms): 2,305 to 6,877 s each on 4 vCPUs (AMD EPYC, Intel Xeon).", "r²SCAN relaxation, 128 runs (167 atoms): 154 to 1,148 s each on 16 vCPUs (AMD EPYC, Intel Xeon).", "HSE06 single point, 4 runs (167 atoms): 559 to 958 s each on 16 vCPUs (AMD EPYC, Intel Xeon)."]}